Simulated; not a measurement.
{"formula": "Sr2Ge2Sb", "space_group": "P4/mbm", "property": "optical response and colour of a metal", "method": {"name": "r²SCAN+rVV10", "program": "dft", "known_error": "In our tests on 21 metals, its reflectance near 633 nm missed the measured one by 4 percentage points in the median, but by 19 to 28 in copper, TiN and AuAl₂, and in an earlier test by 38 in VN."}, "notes": ["The spectrum is that of independent particles, without local fields or spin–orbit coupling. The free electrons' damping isn't calculated, but taken as 0.1 eV. The transitions between bands are smeared by 0.1 eV, and their lifetimes, which would smooth peaks and dips, are left out.", "A reflectance is a flat surface's at normal incidence, and the colour is that of its mirror reflection in daylight. They and ε are means over polarisations. The film is free-standing and has that mean ε, and the sunlight is AM1.5G. The sphere is far smaller than the wavelength, and a value for a range is a mean over photon energy. The dip is the lowest clear local minimum from 390 to 750 nm, and its place is only rough.", "The lowest plasmon is taken as the first energy at which ε₁ rises through zero with an ε₂ under 2, or under 5 if that zero is sharp. The strongest peak of energy loss can lie far higher. Over 8 eV ε₁ often grazes zero, so the plasmon can be many eV wide, and another zero could have counted. Its energy hasn't been tested against measurement."], "values": {"unscreened_plasma_energy_of_free_electrons_eV": 3.53, "least_unscreened_plasma_energy_over_polarisations_eV": 3.39, "polarisation_of_plasmon_and_onset": "along c", "lowest_plasmon_eV": 13.4, "interband_onset_eV": null, "reflectance_percent": {"450 nm": 47, "550 nm": 58, "633 nm": 51, "650 nm": 51}, "permittivity_at_633_nm": {"ε1": -4.1, "ε2": 21}, "dip_in_reflectance": {"wavelength_nm": 420, "reflectance_percent": 42}, "interband_ε2": {"0.5 eV": 28, "0.75 eV": 16, "1 eV": 18, "1.25 eV": 29, "1.5 eV": 30, "2 eV": 21, "3 eV": 8.0, "5 eV": 5.1}, "plasmonic_quality_−ε1/ε2_at_633_nm": 0.19, "colour_CIELAB": {"L*": 80, "a*": -8, "b*": 8, "C*": 11}, "sunlight_absorbed_by_an_opaque_piece_percent": 46, "daylight_through_a_10_nm_film_percent": 24, "width_of_hyperbolic_range_eV": 0.03, "absorption_of_a_small_sphere_in_water_um2_per_um3": {"400 to 700 nm": 16, "700 to 1350 nm": 8.0}, "mean_interband_ε2_from_800_to_2500_nm": 23}, "structure": {"cell": {"a": 7.734, "c": 4.617}, "sites": [["Sr", "4g", 0.1806, 0.6806, 0], ["Ge", "4h", 0.3854, 0.8854, 0.5], ["Sb", "2b", 0, 0, 0.5]], "relaxed_in": "r²SCAN+rVV10", "starting_structure": "a calculated one from the Alexandria database"}, "ground_state": {"method": "r²SCAN+rVV10", "program": "dft", "energy_above_hull_meV_per_atom": 127, "magnetic_order": "none"}, "notes_on_the_results": {"notes": ["The free electrons' plasma energy is 3.53 eV (3.4 across c and 3.8 along c). The plasmon is given for light polarised along c, where the crystal conducts best. That polarisation's ε₁ first rises through zero at 1.35 eV, but with an ε₂ of 3.3 that is too damped to count as a plasmon. With such a loss a zero counts only if its width is under a fifth of its energy, and this one's width is 0.43 eV. The lowest zero that is sharp, or has little loss, is the plasmon at 13.40 eV.", "Up to 8 eV, the mean ε₂ of the transitions between bands has local peaks of 30 at 1.4 eV, 9.8 at 3.4 eV and 6.5 at 5.8 eV. For light polarised along c, the ε₂ of the transitions between bands is already over 1 at 0.3 eV, the lowest energy that is looked at, so no onset is given. A clear window, in which it stays under 1 just above the plasmon, is looked for only where the plasmon lies under 5 eV.", "At 633 nm, by axis, ε is −9.2 + 30i across c and 6.3 + 3.4i along c. Depending on the polarisation, it reflects 66% across c and 22% along c, a contrast of 44 points.", "Between 0.5 and 5 eV, a small sphere of it in water absorbs with its most prominent peak at 1.19 eV, where its cross-section for each volume is 12 μm² per μm³ and ε is −2.7 + 3.9i for the polarisation that absorbs most. By 5 eV that cross-section has risen further, to 103. The sphere's plasmon needs ε₁ near −3.5 and a small ε₂.", "From 1.57 eV to 5.89 eV, ε₁ is negative for one polarisation and positive for another, and that is the widest of several such stretches. But to count as hyperbolic it has to be larger in size than ε₂ in both, and no such range is 0.05 eV wide. Within that stretch it comes nearest at 2.66 eV, where ε is −9.2 + 8.7i across c and 3.8 + 3.5i along c."]}, "run_times": {"this_property": ["r²SCAN+rVV10 single point with independent-particle optics (10 atoms, 216 k-points, 160 bands, k·p interpolation between the k-points): 3.1 min on 4 vCPUs (Intel Xeon)."]}}